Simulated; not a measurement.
{"formula": "TiVMoMn", "space_group": "F-43m", "property": "plasma frequency and Fermi velocity", "method": {"name": "r²SCAN", "program": "The DFT code and BoltzTraP2 26.3.1", "known_error": "In our tests on 28 metals, its plasma frequencies missed the measured ones by 13% in the median and were mostly too high, most of all in the magnets Fe and FeSn, at 1.7 and 2.6 times the measured."}, "notes": ["BoltzTraP2 interpolated the bands from 120 irreducible k-points. The sums over the Fermi surface are at 300 K, without spin–orbit coupling. The plasma frequency is Drude's, unscreened. All electrons are taken to have one mean free path λ, which isn't calculated. Correlations that make electrons heavier are left out.", "These are the figures of the magnetic order that is given, and can change much with that order.", "The remaining notes are on the crystal's structure and ground state.", "r²SCAN can give a metal moments that are too large, or that the real one lacks, and can choose the wrong order."], "values": {"plasma_frequency_eV": 5.34, "rms_fermi_velocity_1e5_m_per_s": 4.07, "resistivity_times_mean_free_path_1e-16_ohm_m2": 7.56, "spin_polarisation_of_current_percent": -26}, "structure": {"cell": {"a": 6.134}, "sites": [["Ti", "4a", 0, 0, 0], ["V", "4b", 0.5, 0.5, 0.5], ["Mo", "4c", 0.25, 0.25, 0.25], ["Mn", "4d", 0.75, 0.75, 0.75]], "relaxed_in": "r²SCAN", "starting_structure": "a calculated one from the Alexandria database"}, "ground_state": {"method": "r²SCAN", "program": "dft", "energy_above_hull_meV_per_atom": 70, "magnetic_order": "ferrimagnetic"}, "notes_on_the_results": {"notes": ["The mean plasma frequency is 3.24 eV for the majority spin and 4.24 eV for the minority spin, which add in squares. In these sums the two spins have 0.16 and 0.79 states per eV and atom, with root-mean-square velocities of 6.04 and 3.54 × 10⁵ m/s. With one relaxation time, the current's spin polarisation is 26%, in favour of the minority spin."]}, "run_times": {"this_property": ["r²SCAN single point with band energies, 3 runs (4 atoms, 15×15×15 k-mesh, spin-polarised): from 34 s (bands at 56 k-points) to 41 s (bands at 320 k-points) on 4 vCPUs (Intel Xeon), summing to 1.9 min.", "BoltzTraP2, band interpolation and Boltzmann transport, 2 runs (4 atoms, 9 bands): 16 s (120 irreducible k-points) and 20 s (56 irreducible k-points) on 4 vCPUs (AMD EPYC).", "Together these used 10 vCPU-minutes."]}}